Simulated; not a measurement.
{"conductor": "Zr (hcp)", "boundary": "(11-21)[1-100] symmetric tilt boundary", "disorientation_deg": 35, "series": ["The resistance of grain boundaries in Zr (hcp): symmetric tilt about [1-100]", "The resistance of grain boundaries in Zr (hcp): twins by 180° about the boundary's normal", "The resistance of the (11-21)[1-100] symmetric tilt boundary in hcp conductors"], "method": "Landauer transmission at zero bias between two semi-infinite perfect crystals, from plane-wave PAW DFT in our DFT code, in r²SCAN, PBEsol and LAK (the meta-GGA of Lebeda, Aschebrock and Kümmel), all on one structure. The junction's potential comes from a slab of 64 atoms, with about 15 Å or more of each crystal, k-points that span 38 Å or more, a Gaussian smearing of 0.1 eV and no search for lower electronic states. Each crystal's potential comes from a bulk run of its own. The plane waves fade out smoothly around 300 eV in r²SCAN, 300 eV in PBEsol and 570 eV in LAK. The conductance per area, G, is averaged over the electrons' energies at 300 K, with the atoms at rest, and is summed over 944 inequivalent k-points in r²SCAN, which the program refined. With G₁ and G₂ the perfect crystals' ballistic conductances, the specific resistance is 1/G − (1/G₁ + 1/G₂)/2, a formula that takes the arriving electrons' directions to be randomised. 1 fΩ m² is 10⁻¹⁵ Ω m². In r²SCAN, PBEsol and LAK we left out the program's second self-consistent run, at 300 K and on refined k-points.", "structure_found_by": "The clean boundary is flat, ordered and at 0 K. 1,669 trials on interatomic potentials, ranked by the learned potential PET-MAD, proposed its forms. r²SCAN relaxed the best in a periodic bicrystal, whose boundaries are about 14 Å apart, and this is the lowest that ended soundly, or the simplest that ties with it. It was then set between two perfect crystals at r²SCAN's lattice, which were held at the offset of that bicrystal's grains, and r²SCAN relaxed the 20 Å between them again, in a slab with about 7 Å or more of each.", "tests": "On 15 ordered grain boundaries in 11 conductors, 25 Å of each crystal in the slab changed the resistance by at most 0.5%. Relaxing a region about 10 Å thicker around each of those boundaries changed its resistance by at most 2%. As a second code, SIESTA with TBtrans repeated 200 of our smaller ordered boundaries in PBEsol, on the same structures and by the same formula. Of those, 95 had a guest, and 183 were drawn at random. It gave no result on 2 more. Our DFT code's whole resistance differed from SIESTA's by a median 1.3%, and by at most 20%.", "lab_check": "This method missed its lab check. As a share of what measured polycrystals show for each boundary crossed, which is itself uncertain by up to twofold, the median resistance of clean coincidence boundaries was about 90% in Al, 20% in Cu and 20% in Ni. Against less certain measurements it was about 50% in Au and 80% in Mo. Aluminium's coherent twin resisted 9 times as much as in its one measurement, in each of two programs. Earlier studies by this method missed too, as real boundaries in bulk metals resisted more than the calculated ones.", "results": {"r²SCAN": {"specific_resistance_fOhm_m2": 1.86, "conductance_per_fOhm_m2": 0.2579, "perfect_crystal's_ballistic_conductance_per_fOhm_m2": 0.495, "percent_of_channels_reflected": 47.9, "program's_estimate_of_the_k_sum's_error_in_the_conductance_percent": 0.7}, "PBEsol": {"specific_resistance_fOhm_m2": 1.89, "conductance_per_fOhm_m2": 0.2638, "perfect_crystal's_ballistic_conductance_per_fOhm_m2": 0.526, "percent_of_channels_reflected": 49.8, "program's_estimate_of_the_k_sum's_error_in_the_conductance_percent": 0.6}, "LAK": {"specific_resistance_fOhm_m2": 1.89, "conductance_per_fOhm_m2": 0.2524, "perfect_crystal's_ballistic_conductance_per_fOhm_m2": 0.482, "percent_of_channels_reflected": 47.6, "program's_estimate_of_the_k_sum's_error_in_the_conductance_percent": 0.7}}, "range_across_methods_as_percent_of_their_mean": 1.6, "resistivity_that_one_such_boundary_across_a_line_every_10_nm_would_add_uOhm_cm": {"r²SCAN": 18.6, "PBEsol": 18.9, "LAK": 18.9}, "copper_calculated_likewise": {"boundary": "Σ5 (210)[001] symmetric tilt boundary", "specific_resistance_fOhm_m2": {"r²SCAN": 0.142, "PBEsol": 0.14, "LAK": 0.146}, "this_boundary's_over_that": {"r²SCAN": 13, "PBEsol": 13, "LAK": 13}}, "the_boundary": {"about": "In r²SCAN, for the clean boundary in the periodic bicrystal. A bond joins atoms within 3.9 Å. An atom is disturbed if its neighbours lie, as a root mean square, over a tenth of the shortest bond from their places in either grain.", "lattice_constants_A": [3.245, 3.245, 5.154], "energy_J_m2": 0.258, "excess_volume_A3_per_A2": -0.05, "repeat's_area_A2": 30.4, "the_boundary's_plane_is": "a glide plane", "disturbed_atoms_per_nm2": 13.2, "net_bonds_missing_per_nm2": -3.3, "shortest_distances_A": {"bicrystal": {"Zr–Zr": 3.02}, "bulk": {"Zr–Zr": 3.19}}}, "its_electrons": {"method": "r²SCAN", "percent_reflected_at_0.15_eV_below_the_Fermi_level_at_it_and_0.15_eV_above": [47, 48, 50]}, "structure": {"repeat_in_the_plane_A": [[5.6207, 0.0, 0.0], [-2.8103, 5.4034, 0.0]], "lower_crystal": {"fills_the_heights_below_A": 3.845, "vectors_A": [[5.6207, 0.0, 0.0], [-2.8103, 5.4034, 0.0], [-2.8103, 0.4872, 1.5477]], "atoms_A": [["Zr", 1.171, 0.122, 7.327], ["Zr", 3.045, 2.58, 6.553]]}, "atoms_between_A": [["Zr", -1.643, 4.549, 4.222], ["Zr", 0.235, 2.091, 5.002], ["Zr", 1.17, 5.027, 5.78], ["Zr", 3.059, 2.581, 6.553], ["Zr", 1.174, 0.133, 7.317], ["Zr", 0.229, 3.075, 8.123], ["Zr", 3.999, 0.611, 8.873], ["Zr", 3.016, 3.555, 9.624], ["Zr", 1.223, 1.032, 10.407], ["Zr", 0.284, 3.998, 11.183], ["Zr", 3.969, 1.638, 11.885], ["Zr", 2.916, 4.703, 12.82], ["Zr", 1.456, 2.179, 13.586], ["Zr", 0.051, 4.88, 14.174], ["Zr", 4.321, 2.001, 14.94], ["Zr", 2.564, 4.34, 15.874], ["Zr", 1.689, 1.296, 16.577], ["Zr", -0.183, 3.734, 17.353], ["Zr", 4.421, 0.853, 18.136], ["Zr", 2.594, 3.313, 18.887], ["Zr", 1.634, 0.374, 19.636], ["Zr", -0.231, 2.834, 20.443], ["Zr", 1.654, 5.282, 21.207], ["Zr", 2.575, 2.325, 21.98], ["Zr", -1.171, 4.792, 22.758], ["Zr", -0.237, 1.847, 23.538]], "upper_crystal": {"fills_the_heights_above_A": 23.915, "vectors_A": [[-5.6207, 0.0, 0.0], [2.8103, -5.4034, 0.0], [2.8103, -0.4872, 1.5477]], "atoms_A": [["Zr", 1.639, 5.282, 21.207], ["Zr", -0.234, 2.823, 20.433]]}}, "run_times": ["r²SCAN relaxation between two leads, in our DFT code (44 atoms): 89 s on 16 vCPUs (AMD EPYC).", "r²SCAN transmission in our DFT code (64 atoms): 1,521 s on 16 vCPUs (Intel Xeon 6975P-C).", "PBEsol transmission in our DFT code (64 atoms): 1,155 s on 16 vCPUs (Intel Xeon).", "LAK transmission in our DFT code (64 atoms): 2,622 s on 16 vCPUs (Intel Xeon 6975P-C)."]}